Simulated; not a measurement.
{"formula": "Ca3Al2Ge2", "space_group": "Immm", "property": "electron–phonon coupling and superconductivity", "method": {"name": "Harmonic phonons and their coupling to the electrons by linear response in r²SCAN, without spin–orbit coupling, and then the isotropic Eliashberg equations, with an assumed μ* of 0.13, the conventional value (arXiv:cond-mat/9604124), which we take at the phonons' root mean square energy", "program": "dft", "known_error": "In our tests on 39 superconductors it gave 0.3 to 5.5 times the measured transition temperature, and typically 1.3 times, on 20 its λ was typically 1.5 times the value inferred from experiment, and a few metals that hardly superconduct, or don't, got transitions of up to 12 K."}, "notes": ["The mesh of phonons stands for a supercell 12 Å wide. The electrons' smearing of 0.4 eV, with which the phonons were calculated, can hide a weak charge-density wave. For the sums over the Fermi surface, the phonons and their coupling were interpolated onto a much denser mesh.", "A transition temperature of zero means that none was found down to 0.1 K."], "caution": "Some of these results are doubtful; see the notes after them.", "structure": {"cell": {"a": 4.107, "b": 4.568, "c": 18.511}, "sites": [["Ca", "2a", 0, 0, 0], ["Ca", "4j", 0.5, 0, 0.1858], ["Al", "4i", 0, 0, 0.4319], ["Ge", "4j", 0.5, 0, 0.3544]], "relaxed_in": "r²SCAN", "starting_structure": "a calculated one from the Materials Project"}, "values": {"electron_phonon_coupling_lambda": 0.28, "lambda_by_the_element_that_moves": {"Ca": 0.13, "Al": 0.07, "Ge": 0.08}, "three_lowest_branches_share_of_lambda_percent": 16, "most_strongly_coupled_share_of_the_zone_that_gives_half_of_lambda_percent": 37, "superconducting_temperature_K": 0.0, "superconducting_temperature_at_other_mu_star_K": {"0.10": 0, "0.16": 0}, "superconducting_temperature_anisotropic_K": 0.0, "sommerfeld_coefficient_with_phonon_enhancement_mJ_per_K2_per_mol_of_formula_units": 5.1, "states_of_both_spins_at_fermi_level_per_eV_per_atom": 0.24, "plasma_energy_eV": 2.6, "root_mean_square_fermi_speed_1e6_m_per_s": 0.52, "coupling_weighted_logarithmic_mean_phonon_energy_meV": 17, "coupling_weighted_root_mean_square_phonon_energy_meV": 21, "lambda_times_mean_square_phonon_energy_meV2": 120, "phonon_energy_below_which_half_of_lambda_lies_meV": 17, "highest_phonon_energy_meV": 52}, "ground_state": {"method": "r²SCAN", "program": "dft", "energy_above_hull_meV_per_atom": 0, "magnetic_order": "none"}, "notes_on_the_results": {"notes": ["With an eighth of the points on the mesh for the Fermi surface, λ comes out within 1%. The full mesh's density of states is within 3% of the converged one. The phonons' own mesh wasn't refined. The phonons were calculated directly at none of the wavevectors that would double the primitive cell, so an instability there could be missed."]}, "run_times": {"this_property": ["r²SCAN single point, 2 runs (7 atoms): 6 s (48 k-points) and 25 s (512 k-points) on 4 vCPUs (AMD EPYC).", "r²SCAN relaxation (7 atoms, 243 k-points, 2 steps): 8 s on 16 vCPUs (AMD EPYC).", "r²SCAN DFPT electron–phonon coupling with its ground state, Boltzmann resistivity and Eliashberg equations (7 atoms, 243 k-points, 9-point q-mesh, 4,608-point fine k- and q-mesh): 49 min on 60 vCPUs (Intel Xeon).", "Together these used 49 vCPU-hours."]}}